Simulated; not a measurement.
{"property": "capture of carriers at a defect's level", "host": "α-quartz SiO₂", "formula": "SiO2", "space_group": "P3_221", "defect": "C on a site of O", "symbol": "C_O", "level": "(+1/0)", "method": "Every value is calculated by DFT, and not measured, in our plane-wave PAW DFT code. Each is under its method's name: the screened hybrid HSE06; DD-r²SCAN, which is r²SCAN with a share of 1/ε∞ = 0.417 of unscreened exact exchange; the middle-range hybrid HISS; or plain r²SCAN, whose gap is too narrow. The cell has 144 sites, on r²SCAN's lattice, with one mean-value k-point and smooth cutoffs centred on 510 eV (HSE06 and HISS) and 540 eV (DD-r²SCAN and r²SCAN). Each charge's start came from a search of many sites, shapes and spins in r²SCAN and HSE06, on an earlier build. HSE06 relaxed those starts. To find two states that a downhill path joins, one charge's structure is then given the other charge and relaxed. Each method relaxed both states at those spins, and followed each along the line through the minima, with closed shells kept unpolarised. Lower electronic states were searched for at both minima's structures, and not at the other points. The points take a looser SCF tolerance than the default, which moved a test's energy by under 0.2 meV. Where the carrier leaves its orbital on the defect, the difference of the two curves is extended as a straight line. Levels have Kumagai and Oba's correction (Phys. Rev. B 89, 195205), and count from that method's own band edges. The ions beyond the cell are added, as a second vibration that a point charge displaces, to the relaxation energies, Huang–Rhys factors, light, barriers and cross-sections. Cross-sections follow Alkauskas, Yan and Van de Walle (Phys. Rev. B 90, 075202), on each method's anharmonic curves. All take HSE06's electron–phonon coupling with the bands within 26 meV of the edge, uncorrected for the cell's charge, and a point charge's Sommerfeld factor at HSE06's harmonic mean mass. That analysis is by our own code. There is no spin–orbit coupling, dispersion term, vibrational entropy or narrowing of the gap by vibrations.", "lab_check": {"result": "This kind missed most of the marks that were set before it was compared with measurements. Only its levels passed. The figures are HSE06's, mostly for Si, Ge and GaN, and no gate oxide or silicon nitride was checked.", "levels": "Passed in HSE06 and DD-r²SCAN, and missed in the other two. 55 of 57 were found, and missed by 0.13 eV on average (10% of the gap), and by up to 0.67. DD-r²SCAN's missed by 0.13, HISS's by 0.18 and r²SCAN's by 0.28. Differences within a host missed by 0.14 eV, which is 90% of their mean size, though those over 0.2 eV had the right sign in 93% of pairs. The only three in oxides (Ga₂O₃ and ZnO) were all about 0.4 eV too shallow (34 to 71% of their depth). HSE06's gaps of GaN and AlN are 8% too narrow, and the other hybrids' 5 to 16% too wide. Oxides' gaps may be further off.", "relaxation_energies": "Missed. 20 were too large by 0.17 eV on average (53% of the measured mean), as an offset and not a factor, and the other hybrids' were larger still. In GaN about 0.07 eV of that comes from how the measured ones are defined. Changes within a host were good to 28%, and those over 0.1 eV had the right sign in 96% of pairs. Ten phonon energies were 37% too low, largely as they leave out the ions beyond the cell.", "light": "Missed. All 16 energies were too low, by 0.45 eV on average (17%; DD-r²SCAN's missed by 12% and HISS's by 11%) and by up to 1.3 in ZnO, though changes over 0.2 eV within a host all had the right sign. Ten widths in GaN were within 11% on average, but their order was unreliable.", "cross_sections": "Missed badly. 30 of 44 got a value. The 16 that release under three times their relaxation energy were off by a median factor of 10, and by up to 10⁵. The other 14 were off by a median factor of about 6,000, and by up to 10¹⁰ or more, nearly all too low, as were all 7 at attractive centres.", "barriers": "Missed. The cross-sections' own had a value for only 11, which missed by 0.02 eV on average, or as much as their size. Of the 16 classical barriers on the curves, 8 were under 0.1 eV, and the rest were 0.12 to 2.3 eV. So a high barrier or a small cross-section here doesn't show that the real capture is slow."}, "known_error": "A random sample, of 69 levels of 25 defects, was repeated in HSE06 in a cell about twice as large, at one k-point. In gaps over 2 eV the levels moved by 0.3% of the gap on average, the relaxation energies by 1.5% of their mean and the barriers by 5% of theirs. In narrower gaps those were 1.3%, 7% and 27%, the last mostly in a few cases. Cross-sections typically moved under twofold, but at worst by over 10⁵ (in Ge). By the later, fuller set of those repeats, about one in nine distances between the minima, and one in seven Huang–Rhys factors, moved by 10% or more. Searching 26 crossings in all coordinates changed their barriers by about 20% of their mean, and lowered 5 by over 0.1 eV. In a small cell, VASP's HSE06 repeated 172 sums of the two relaxation energies to 0.3% of their mean in the wider gaps, and to 0.5% in the narrower. In one more it ended in another electronic state, and was 55% higher. A barrier that rests on an extended curve is rough. Searching 61 defects again, with three times the random moves, found a lower state at 7 of their 183 stable charges (4%).", "definitions": "Q is the mass-weighted distance along the straight line from the higher charge's minimum (x = 0) to the lower's (x = 1). A charge's relaxation energy is its energy at the other's structure above its own minimum. Its phonon energy is from the cell's curvature along Q about that minimum, and its Huang–Rhys factor counts the phonons in its relaxation. A barrier on the curves is the least classical energy at which the two states meet, with the carrier at its band's edge. Tunnelling or a crossing off the line can make a real activation energy far lower, and a repulsive centre's field adds to it. Marcus's is (released − λ)²/4λ, for the mean relaxation energy λ, where the two are within twofold. A capture is inverted if it releases more than the final charge's relaxation energy. Light's energies are vertical ones, between the level and that band's edge. They're given where they lie in the gap and both charges keep the carrier on the defect, and don't show that it glows. A width is at half height, for a Gaussian. It takes one vibration along the line for all those in the cell, and so is narrower than they would give wherever soft and stiff ones both take part. A cross-section is for direct capture by many phonons alone, into one final structure, and is the coefficient over √(3kT/m), with the density-of-states mass. It leaves out capture through excited or hydrogen-like states, other vibrations, Auger capture and light, so a real one can be far larger. The carrier is taken to be in its band, though many oxides trap holes by themselves. A host's atom between the sites, with an empty site beside it, has sometimes just swung aside by about 1 Å, with its bonds whole. A small v is a vacancy.", "notes_with_values_in_HSE06_unless_they_name_another_method": ["Some of these results are doubtful; see the notes after them."], "band_gap_eV": {"HSE06": 7.82, "DD-r²SCAN": 10.58, "HISS": 8.97, "r²SCAN": 6.61}, "level_above_valence_band_eV": {"HSE06": 4.93, "DD-r²SCAN": 6.45, "HISS": 5.63, "r²SCAN": 4.01}, "distance_between_the_minima_u½Å": {"HSE06": 10.72, "DD-r²SCAN": 11.91, "HISS": 11.56, "r²SCAN": 10.48}, "longest_move_of_an_atom_Å": {"HSE06": 0.83, "DD-r²SCAN": 0.9, "HISS": 0.85, "r²SCAN": 0.82}, "part_of_each_relaxation_energy_from_ions_beyond_the_cell_eV": 0.33, "states": [{"charge": 1, "net_spin_μB": 1, "structure_in_HSE06": "One Si lies between the sites, with 3 O at 1.58 to 1.86 Å and 1 C at 1.84 Å. One C lies 0.40 Å from a 2-fold site of O, with 1 O at 1.38 Å and 2 Si at 1.84 to 1.86 Å. A 4-fold site of Si is empty, 1.33 Å from the Si and 1.28 Å from the C. Those two atoms are 1.84 Å apart.", "relaxation_energy_eV": {"HSE06": 2.41, "DD-r²SCAN": 2.58, "HISS": 2.6, "r²SCAN": 2.29}, "phonon_energy_meV": {"HSE06": 24, "DD-r²SCAN": 24, "HISS": 24, "r²SCAN": 23}, "Huang_Rhys_factor": {"HSE06": 91.0, "DD-r²SCAN": 95.0, "HISS": 97.0, "r²SCAN": 86.0}}, {"charge": 0, "net_spin_μB": 2, "structure_in_HSE06": "One Si lies between the sites, with 2 O at 1.62 to 1.64 Å and 1 C at 1.84 Å. One C lies 0.68 Å from a 2-fold site of O, with 1 O at 1.37 Å and 2 Si at 1.84 to 1.86 Å. A 4-fold site of Si is empty, 1.02 Å from the Si and 1.33 Å from the C. Those two atoms are 1.84 Å apart.", "relaxation_is_a_rough_one_from_an_extended_curve_in": "HSE06, HISS and r²SCAN", "relaxation_energy_eV": {"HSE06": 2.83, "DD-r²SCAN": 3.31, "HISS": 3.28, "r²SCAN": 2.64}, "phonon_energy_meV": {"HSE06": 16, "DD-r²SCAN": 15, "HISS": 15, "r²SCAN": 16}, "Huang_Rhys_factor": {"HSE06": 160.0, "DD-r²SCAN": 190.0, "HISS": 190.0, "r²SCAN": 150.0}}], "electron_capture": {"reaction": "C_O(+1) + e⁻ → C_O(0)", "centre": "attractive", "energy_released_eV": {"HSE06": 2.89, "DD-r²SCAN": 4.13, "HISS": 3.35, "r²SCAN": 2.6}, "barrier_rests_on_an_extended_curve_in": "HSE06, DD-r²SCAN, HISS and r²SCAN", "barrier_on_the_curves_eV": {"HSE06": 0.0, "DD-r²SCAN": "0.1 to 0.3, by where the extension begins", "HISS": 0.0, "r²SCAN": 0.0}, "Marcus's_barrier_eV": {"HSE06": 0.01, "DD-r²SCAN": 0.12, "HISS": 0.01, "r²SCAN": 0.0}, "emitted_light_eV": {"DD-r²SCAN": 0.82}, "absorbed_light_that_frees_the_carrier_eV": {"HSE06": 5.3, "DD-r²SCAN": 6.71, "HISS": 5.95, "r²SCAN": 4.89}, "doubts_on_the_cross_section": "A value over 8.7e-14 cm² passes what s-wave scattering allows at 300 K, so it only shows that the capture is very fast.", "direct_multiphonon_cross_section_at_300_K_cm²": {"HSE06": 3e-13, "HISS": 3.4e-13, "r²SCAN": 3.2e-13}, "its_range_among_the_hybrids_in_decades": 0.1, "in_HSE06": {"coupling_eV_per_u½Å": 0.0088, "coupling_taken_at": "C_O(0)", "Sommerfeld_factor_at_300_K": 25.0, "coefficient_at_300_K_cm³_per_s": 5.1e-06, "cross_section_cm²": {"150 K": 6.7e-13, "450 K": 1.8e-13}, "its_activation_energy_near_300_K_eV": -0.03}}, "hole_capture": {"reaction": "C_O(0) + h⁺ → C_O(+1)", "centre": "neutral", "energy_released_eV": {"HSE06": 4.93, "DD-r²SCAN": 6.45, "HISS": 5.63, "r²SCAN": 4.01}, "barrier_on_the_curves_eV": {"HSE06": "not found, as too few points count", "DD-r²SCAN": "not found, as the level stops moving", "HISS": "over 2.5"}, "Marcus's_barrier_eV": {"HSE06": 0.51, "DD-r²SCAN": 1.05, "HISS": 0.61, "r²SCAN": 0.24}, "emitted_light_eV": {"HSE06": 2.52, "DD-r²SCAN": 3.87, "HISS": 3.03, "r²SCAN": 1.72}, "its_width_at_0_K_eV": {"HSE06": 0.53, "DD-r²SCAN": 0.52, "HISS": 0.53, "r²SCAN": 0.53}, "absorbed_light_that_frees_the_carrier_eV": {"DD-r²SCAN": 9.76}, "doubts_on_the_cross_section": "The coupling along the line is very weak, as it is where symmetry forbids it, so other vibrations, or a band just past the edge, may carry the capture.", "direct_multiphonon_cross_section_at_300_K_cm²": {"HISS": "under 1e-24", "r²SCAN": 6.7e-23}, "in_HSE06": {"coupling_eV_per_u½Å": 0.0039, "coupling_taken_at": "C_O(0)", "Sommerfeld_factor_at_300_K": 1.0}}, "agreement_between_methods": {"the_level_lies": {"in the gap's upper half": "HSE06, DD-r²SCAN, HISS and r²SCAN"}, "the_lower_barrier_on_the_curves_is": {"the electron's": "HISS and r²SCAN"}, "the_electron's_capture_is": {"inverted": "HSE06, DD-r²SCAN and HISS", "not inverted": "r²SCAN"}, "the_hole's_capture_is": {"inverted": "HSE06, DD-r²SCAN, HISS and r²SCAN"}, "range_of_λ_among_the_hybrids_as_percent_of_its_mean": 11}, "atoms_in_HSE06": {"orbital_that_takes_the_carrier": "By Löwdin's projections at x = 0.43 and one k-point, which can make like atoms differ, it has 58% on Si1 (mostly p), 9% on O4 (mostly p), 8% on C1 (mostly p) and 5% on O2 (mostly p), and 1% on the half of the atoms that is furthest from the defect.", "bonds_and_near_distances_that_change_most_Å_from_+1_to_0": ["O4–Si1 1.863 → 2.854", "Si5–O4 1.787 → 1.615", "O4–Si4 1.760 → 1.612", "O3–Si1 1.595 → 1.643", "Si3–O1 1.666 → 1.625", "Si1–O2 1.578 → 1.619"], "columns": "atom | place at x = 0, in Å from the defect's middle | move to x = 1, in Å | moments at x = 0 and 1, in μB | Bader charges likewise", "nearest_atoms": ["Si1 | 0.87 -0.17 -0.41 | -0.16 0.11 0.35 | 0.07 0.65 | 3.17 2.40", "C1 | -0.74 0.61 -0.01 | -0.27 -0.05 0.19 | 0.58 0.67 | -0.86 -0.84", "O1 | -1.15 -0.18 1.05 | -0.41 -0.22 -0.05 | 0.16 0.17 | -1.38 -1.40", "O2 | 1.77 -0.26 0.89 | -0.56 -0.37 0.49 | 0.01 0.08 | -1.68 -1.68", "O3 | 0.36 -1.56 -1.01 | -0.01 0.21 0.00 | 0.02 0.08 | -1.66 -1.67", "Si2 | -1.72 1.51 -1.31 | -0.05 0.01 0.09 | 0.07 0.09 | 3.25 3.24", "O4 | 2.13 0.30 -1.70 | 0.43 0.11 -0.47 | 0.00 0.05 | -1.69 -1.69", "Si3 | -2.53 -0.38 1.95 | -0.24 -0.04 0.12 | 0.02 0.02 | 3.34 3.34", "Si4 | 3.29 1.53 -1.23 | 0.12 0.01 -0.19 | 0.00 0.04 | 3.33 3.35", "O5 | -3.68 -0.04 0.90 | -0.31 0.22 0.33 | 0.00 0.00 | -1.67 -1.67", "Si5 | 2.30 -0.70 -3.17 | 0.14 0.03 -0.19 | 0.00 0.01 | 3.33 3.35"]}, "curves_in_HSE06": {"columns": "x | Q in u½Å | the cell's energy in eV above its own minimum, of C_O(+1) | of C_O(0). Brackets mark a point that the curve leaves out, as one charge's electrons are changing their state there or before it, and a dash one that wasn't obtained.", "points": ["-0.43 | -4.56 | 2.668 | (5.135)", "-0.34 | -3.65 | 1.457 | (3.959)", "-0.25 | -2.63 | 0.638 | (3.163)", "-0.17 | -1.79 | 0.259 | (2.780)", "0.00 | 0.00 | 0.000 | (2.336)", "0.14 | 1.53 | 0.114 | 1.927", "0.29 | 3.06 | 0.370 | 1.422", "0.43 | 4.60 | 0.684 | 0.942", "0.57 | 6.13 | 1.015 | 0.545", "0.71 | 7.66 | 1.352 | 0.250", "0.86 | 9.19 | 1.701 | 0.065", "1.00 | 10.72 | 2.082 | 0.000", "1.21 | 12.99 | 2.770 | 0.160", "1.40 | 15.06 | 3.606 | 0.625", "1.59 | 17.07 | (4.668) | 1.423", "1.78 | 19.08 | – | 2.621"]}, "host_crystal": {"primitive_cell_Å": ["4.9192 0.0000 0.0000", "-2.4596 4.2602 0.0000", "0.0000 0.0000 5.4160"], "supercell_matrix": [[-2, 1, 0], [-2, -3, 0], [2, 1, 2]], "nearest_image_Å": 13, "means_over_directions_in_r²SCAN": {"optical_permittivity": 2.4, "static_permittivity": 4.5, "mean_longitudinal_optical_phonon_meV": 124}, "masses_of_one_band_and_valley_in_HSE06": {"electron": {"density_of_states": 0.49, "harmonic_mean": 0.49}, "hole": {"density_of_states": 4.2, "harmonic_mean": 3.0}}}, "notes_on_the_results": {"notes_with_values_in_HSE06_unless_they_name_another_method": ["C_O(+1) is never the lowest charge (a negative U), by at least 0.27 eV: +2 and 0 are equal at 1.98 eV from the valence band's edge.", "This C_O(0) lies 3.23 eV above the lowest that was found at that charge, and so is metastable. The level between the two charges' lowest states is at 1.70 eV from the valence band's edge.", "In HSE06, DD-r²SCAN, HISS and r²SCAN an atom moves by over 0.6 Å, so one straight vibration describes the change only roughly.", "In DD-r²SCAN the level stops moving along the line before it reaches the valence band. An excited state, which an extended curve may follow, or other motions could still take it there, so this doesn't show that holes are captured slowly.", "In DD-r²SCAN the range of the electron's barrier includes an extension from a point at which two orbitals seem to mix, which tends to be too high.", "In DD-r²SCAN the curves leave out one or more points at or between the minima, from where the energy or slope breaks from their trend, so barriers beyond that are less sure.", "In HISS the bound on the hole's barrier holds only on this straight line. Two parabolas with the mean relaxation energy would cross at under half that height, so a bent path may be far lower.", "A level that involves a strongly relaxed state can depend on the cell. "]}, "run_times": ["HSE06 relaxation and search for lower electronic states in our DFT code, 4 runs (144 atoms): 18 to 34 s each on one H200.", "HSE06 in our DFT code: both charges' relaxations, the points of both curves, and the searches for lower electronic states (144 atoms): 186 s on one H200.", "HSE06 relaxation of the perfect supercell, and band edges in the primitive cell, in our DFT code (144 atoms): 15 s on one H200.", "HSE06 electron–phonon couplings with the band edges in our DFT code (144 atoms): 127 s on one H200.", "DD-r²SCAN in our DFT code: both charges' relaxations, the points of both curves, and the searches for lower electronic states (144 atoms): 265 s on one H200.", "DD-r²SCAN relaxation of the perfect supercell, and band edges in the primitive cell, in our DFT code (144 atoms): 14 s on one H200.", "HISS in our DFT code: both charges' relaxations, the points of both curves, and the searches for lower electronic states (144 atoms): 221 s on one H200.", "HISS relaxation of the perfect supercell, and band edges in the primitive cell, in our DFT code (144 atoms): 24 s on one H200.", "r²SCAN in our DFT code: both charges' relaxations, the points of both curves, and the searches for lower electronic states (144 atoms): 576 s on 32 vCPUs (AMD EPYC).", "r²SCAN relaxation of the perfect supercell, and band edges in the primitive cell, in our DFT code (144 atoms): 10 s on 32 vCPUs (AMD EPYC)."]}